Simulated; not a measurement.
{"formula": "Sr2TiRuO6", "space_group": "I4/m", "property": "magnetic ground state among collinear orders", "method": {"name": "r²SCAN", "program": "dft", "known_error": "On oxides and halides that come out as metals without a U in our tests, it told rightly whether a magnet has a net moment or is an antiferromagnet in 25 of 44, and gave moments to 32 of 38 that have no magnetic order. Its competing phases and elements may have used any of our builds. Put on one zero, their energies agreed within 0.13 meV per atom in nine of ten, but about one magnetic run in fifty ended in another state."}, "notes": ["The moments are spins alone, and a site's is that within a sphere whose radius is about 0.4 of its atom's shortest bond. That holds only a third to three quarters of a 4d or 5d ion's spin.", "A label such as O1 counts that element's sites, in the structure's order.", "Without a U, r²SCAN can turn an insulating oxide or halide with moments into a metal.", "r²SCAN can give a metal moments that are too large, or that the real one lacks, and can choose the wrong order."], "caution": "Some of these results are doubtful; see the notes after them.", "values": {"magnetic_order": "ferromagnetic", "kind_of_order_is_decided_in_this_method": true, "net_moment_μB_per_formula_unit": 2.0, "magnetisation_T": 0.19, "site_moments_μB": {"Ti": -0.08, "Ru": 1.12, "O1": 0.1, "O2": 0.1}, "spin_polarisation_at_fermi_level_percent": -100, "whole_band_gap_of_the_insulating_spin_eV": 1.98, "list_of_orders": [{"order": "parallel spins", "energy_meV_per_magnetic_atom": 0}, {"order": "spins opposed in 1/4 of the Ru–Ru pairs at 5.54 Å", "energy_meV_per_magnetic_atom": 43}, {"order": "spins opposed in 1/3 of the Ru–Ru pairs at 5.54 Å", "energy_meV_per_magnetic_atom": 52}, {"order": "spins opposed in half of the Ru–Ru pairs at 5.54 Å", "energy_meV_per_magnetic_atom": 77}]}, "structure": {"cell": {"a": 5.53, "c": 7.845}, "sites": [["Sr", "4d", 0, 0.5, 0.25], ["Ti", "2a", 0, 0, 0], ["Ru", "2b", 0, 0, 0.5], ["O", "4e", 0, 0, 0.2487], ["O", "8h", 0.23, 0.2671, 0]], "relaxed_in": "r²SCAN", "starting_structure": "a calculated one from the Open Quantum Materials Database"}, "ground_state": {"method": "r²SCAN", "program": "dft", "energy_above_hull_meV_per_atom": 0}, "notes_on_the_results": {"notes": ["By their coarse meshes of k-points, the list's energies can be several meV off.", "The polarisation is averaged over about 0.1 eV, and is negative since it favours the minority spin.", "The crystal's relaxation began in space group P4_2/n with 40 atoms in the primitive cell, and ended within 0.03 Å of the higher symmetry of space group I4/m.", "This is the lowest state found from nine collinear starts. The list's distances and energies, per Ru, are from rougher runs with fewer k-points, on the structure relaxed from parallel spins. With the two compared states relaxed and with the full k-points, the best other state of short period (spins opposed in 2/3 of the pairs at 5.54 Å) lies 72 meV per Ru higher. An order that turns over less often, as with two layers up and two down, or unevenly, as with one spin in four, lies closer to parallel spins, at +32 meV per Ru with the full k-points, but isn't counted as the best other state. At least one more order whose period is longer than the shortest in its direction lies closer too, and isn't counted either. The list leaves out further states, from +95 up.", "The Ru ions lie on a symmetry axis and, by a rough count from the net moment, may have their d level partly filled, and no run started from a Jahn–Teller distortion that alternates from ion to ion. So r²SCAN could have missed a gap that needs such a distortion, or an order of the orbitals or charges.", "It is a half-metal, with its gap in the majority spin.", "The ground state leaves out spin–orbit coupling, which is strong on Ru, and can change or remove the moments, and with them the order and any gap."]}}